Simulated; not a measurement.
{"material": "amorphous SiO₂/largely crystalline HfO₂ with an oxide layer of 75% Ba and 25% La", "family": "dipole layers between amorphous silica and largely crystalline hafnia", "design": {"dopant": "Ba", "codopant": "La", "share": 25}, "added_cations_1e14_per_cm2": {"Ba": 5.44, "La": 1.81}, "method": "Learned potentials made this structure. NEP89 quenched the two films, and PET-MAD relaxed them, and then, with every mass set to 25 u, melted the middle of the stack at 5000 K, held it at 3200 K for 4.5 ps, cooled it to 1400 K in 9 ps and then to 100 K, and relaxed it. r²SCAN at 500 eV (PAW, Γ point, dipole correction) then relaxed it for up to 12 steps, towards 0.12 eV/Å. Atoms tagged 0 stayed where the potentials put them, and those tagged 2 moved as one body. The undoped stacks' and crystalline oxides' values were calculated beforehand in the DFT code, with the same PAW files. A threshold shift is the vacuum step of a blank, which is the same stack with a layer of HfO₂, less this stack's.", "check_against_measurements": "This method missed its check: for six elements, differences between mean shifts were 0.32 V off, where 0.25 was allowed and predicting no change gives 0.44. That supports a large change's direction, and not its size. The other quantities are unchecked. No measured shift was compared for Ba.", "limits": "There is no silicon channel, gate metal or fixed charge, and the layer was put at the interface by hand. The potentials have no explicit long-range electrostatics. PET-MAD's energies favour large dipoles more than r²SCAN's do, so it probably exaggerates differences between layers. The slab's free faces can set its gap. The melt's height is fixed by an assumed volume for each oxide, which the added thickness mostly repeats.", "note": "This is one small glass. Its step scatters from glass to glass by 0.6 to 1.2 V, depending on the layer, so only the mean of many is a prediction. A state's shares are as the DFT code divides it among the atoms, and another division would give other shares.", "zero_of_the_shifts": "The blank only adds HfO₂ to HfO₂, which should shift nothing, yet its vacuum step lies 0.26 ± 0.05 V from that of the stack with no layer, for an unknown cause. So the zero of these shifts is unsure by about that much, and those from the blank were mostly more negative than the measured ones.", "threshold_shift_of_all_cells_V": {"mean": -1.266, "standard_error": 0.076, "cells": 128, "mean_from_the_stack_with_no_layer": -1.001}, "r2SCAN": {"vacuum_step_hafnia_less_silica_eV": -0.627, "slab_gap_eV": 4.087, "highest_filled_state_shares": {"Si": 0.0, "O": 0.95, "Hf": 0.04, "Ba": 0.01, "La": 0.0}, "lowest_empty_state_shares": {"Si": 0.03, "O": 0.56, "Hf": 0.09, "Ba": 0.18, "La": 0.15}, "threshold_shift_V": -1.226, "largest_force_left_eV_per_angstrom": 0.095, "dopants": {"Ba": {"effective_coordination_number": 5.2, "oxygen_bond_angstrom": 2.673, "share_of_its_oxygens_on_Si": 0.43, "share_of_its_oxygens_on_Hf": 0.64}, "La": {"effective_coordination_number": 5.35, "oxygen_bond_angstrom": 2.432, "share_of_its_oxygens_on_Si": 0.73, "share_of_its_oxygens_on_Hf": 0.45}}, "Si_O_Si_bridges": 42, "oxygens_on_one_Si": 12, "O_O_bonds": 0}, "structure_from_the_learned_potentials": {"cell_angstrom": [10.5, 10.5, 30.0], "elements": "Si Si Si O O O O O Si O O O O O O O O O Si O Si O O O Si O O O O O Si O Si O O Si Si O Si Si Si O O O Si O O O Si O O Si O Si Si O O O O O O O O Si O O O Si Si O Si Si Hf O O Hf Hf O Hf O O O O O O Hf O Hf O Hf Hf O O Hf Hf O O O O Hf O O Hf O O O O Hf Hf Hf O Hf O O O O O Hf O O O O O Hf O Hf Hf O Hf O O O Hf O Hf O O O O O Hf O O O O O Ba O Ba Ba O Ba O Ba O La O La O Ba O", "tags": "10100011001001011011010010101011010110001111011001101101000110010101100012212221222112122222121212221112112111221111212111212122111122222121112111111111111111111", "positions_angstrom": [[6.049, 7.919, 11.519], [5.356, 6.507, 6.013], [5.404, 1.833, 9.378], [4.18, 5.397, 5.852], [1.628, 4.806, 5.781], [1.114, 8.47, 7.947], [3.884, 0.642, 12.11], [4.259, 2.761, 10.016], [8.049, 5.33, 6.225], [6.78, 2.412, 8.678], [2.337, 1.55, 14.716], [6.089, 2.103, 6.161], [2.906, 4.525, 8.076], [1.531, 10.336, 12.754], [0.042, 10.028, 6.149], [10.394, 0.184, 14.831], [7.575, 7.484, 11.709], [6.75, 5.894, 5.42], [2.909, 5.633, 9.294], [5.846, 9.374, 12.235], [1.043, 8.726, 6.355], [5.517, 7.959, 9.952], [2.514, 9.02, 5.796], [9.442, 9.755, 8.481], [0.784, 1.542, 9.64], [4.476, 9.098, 7.699], [2.999, 8.818, 11.154], [7.927, 3.803, 6.733], [1.359, 7.223, 12.6], [8.487, 1.21, 6.93], [9.994, 3.968, 10.676], [2.111, 0.754, 10.176], [0.017, 8.71, 9.105], [10.422, 4.908, 11.877], [3.513, 2.834, 6.139], [1.049, 0.921, 13.962], [9.53, 1.504, 11.893], [0.571, 7.324, 5.695], [4.574, 1.642, 6.512], [4.758, 7.742, 8.533], [2.591, 10.395, 11.507], [8.905, 2.902, 11.305], [5.96, 0.891, 10.583], [5.16, 6.829, 12.377], [0.358, 5.767, 6.134], [0.716, 3.147, 9.966], [0.656, 8.809, 10.581], [5.62, 6.753, 7.596], [9.351, 6.058, 8.659], [1.711, 6.289, 10.269], [9.057, 4.837, 9.67], [4.083, 9.208, 6.118], [3.972, 5.197, 10.412], [4.817, 6.337, 13.917], [9.804, 0.37, 7.352], [9.585, 7.419, 9.423], [4.896, 7.964, 5.394], [0.142, 5.61, 7.754], [4.504, 1.344, 8.117], [5.957, 1.218, 13.467], [5.779, 5.076, 14.338], [0.369, 1.413, 8.057], [4.37, 0.25, 5.695], [4.057, 3.793, 11.223], [9.456, 5.36, 5.398], [3.354, 5.625, 13.929], [3.315, 7.041, 8.7], [1.787, 7.71, 11.13], [5.522, 0.449, 12.104], [8.207, 6.273, 7.545], [3.06, 4.377, 6.453], [7.349, 2.369, 7.142], [9.652, 4.376, 15.831], [9.859, 5.199, 24.55], [6.362, 8.006, 24.605], [8.197, 0.045, 20.484], [1.112, 9.157, 24.174], [9.861, 10.448, 24.551], [8.109, 3.906, 24.179], [6.452, 3.916, 19.972], [1.111, 7.687, 22.784], [1.109, 5.162, 22.592], [2.859, 5.199, 24.545], [0.18, 1.979, 12.978], [8.501, 3.522, 14.455], [2.861, 1.323, 23.075], [5.156, 3.051, 16.587], [8.113, 9.156, 24.178], [6.357, 2.756, 24.606], [6.36, 1.32, 23.081], [1.11, 3.907, 24.173], [8.108, 2.435, 22.792], [6.686, 0.572, 16.368], [2.861, 6.573, 23.075], [8.069, 5.21, 20.426], [4.619, 10.412, 22.593], [4.387, 8.569, 20.353], [2.861, 8.009, 24.601], [4.616, 5.163, 22.594], [4.611, 3.906, 24.176], [1.463, 6.171, 18.751], [2.774, 6.415, 20.97], [9.674, 2.482, 18.604], [8.111, 7.686, 22.789], [8.174, 3.112, 17.182], [4.818, 1.002, 18.617], [8.11, 5.159, 22.595], [3.034, 7.473, 19.177], [0.959, 10.492, 20.304], [1.592, 5.193, 13.028], [4.613, 7.687, 22.787], [9.858, 1.32, 23.078], [1.837, 9.04, 19.139], [9.76, 4.019, 19.866], [2.818, 3.883, 20.166], [6.286, 6.341, 21.025], [8.11, 10.41, 22.596], [4.694, 0.056, 20.405], [6.36, 5.197, 24.553], [9.848, 1.277, 20.969], [4.586, 5.882, 19.025], [0.74, 1.211, 18.743], [1.109, 10.412, 22.591], [6.421, 1.918, 17.718], [9.864, 8.008, 24.602], [5.989, 7.612, 19.383], [4.614, 9.157, 24.176], [1.108, 2.436, 22.784], [1.143, 5.141, 20.424], [2.874, 0.814, 20.868], [6.347, 1.028, 21.033], [9.876, 6.274, 20.936], [6.362, 6.57, 23.079], [4.611, 2.437, 22.786], [9.86, 6.571, 23.077], [6.361, 10.447, 24.554], [2.862, 10.449, 24.544], [4.646, 8.016, 17.878], [2.858, 2.759, 24.599], [7.689, 6.486, 18.918], [4.666, 4.686, 20.544], [2.729, 3.66, 12.173], [9.861, 2.758, 24.603], [9.758, 9.347, 20.098], [8.924, 6.095, 16.254], [5.316, 3.636, 12.174], [2.699, 2.6, 17.783], [5.043, 7.485, 14.991], [7.493, 4.928, 12.432], [4.571, 9.644, 15.909], [10.136, 0.837, 10.546], [9.931, 7.677, 18.171], [0.714, 4.847, 14.674], [6.326, 5.509, 16.728], [0.286, 3.406, 17.208], [4.386, 3.012, 14.201], [6.845, 9.326, 19.618], [8.175, 1.341, 14.771], [8.524, 0.485, 12.57], [9.529, 8.595, 12.891], [8.095, 1.214, 18.852]]}, "structure_after_r2SCAN": {"cell_angstrom": [10.5, 10.5, 30.0], "elements": "Si Si Si O O O O O Si O O O O O O O O O Si O Si O O O Si O O O O O Si O Si O O Si Si O Si Si Si O O O Si O O O Si O O Si O Si Si O O O O O O O O Si O O O Si Si O Si Si Hf O O Hf Hf O Hf O O O O O O Hf O Hf O Hf Hf O O Hf Hf O O O O Hf O O Hf O O O O Hf Hf Hf O Hf O O O O O Hf O O O O O Hf O Hf Hf O Hf O O O Hf O Hf O O O O O Hf O O O O O Ba O Ba Ba O Ba O Ba O La O La O Ba O", "tags": "10100011001001011011010010101011010110001111011001101101000110010101100012212221222112122222121212221112112111221111212111212122111122222121112111111111111111111", "positions_angstrom": [[5.991, 7.932, 11.526], [5.356, 6.507, 6.013], [5.394, 1.846, 9.379], [4.18, 5.397, 5.852], [1.628, 4.806, 5.781], [1.114, 8.47, 7.947], [3.848, 0.625, 12.096], [4.239, 2.758, 10.025], [8.049, 5.33, 6.225], [6.78, 2.412, 8.678], [2.244, 1.549, 14.714], [6.089, 2.103, 6.161], [2.906, 4.525, 8.076], [1.491, 10.326, 12.759], [0.042, 10.028, 6.149], [10.317, 0.169, 14.8], [7.508, 7.466, 11.722], [6.75, 5.894, 5.42], [2.902, 5.636, 9.295], [5.82, 9.391, 12.233], [1.043, 8.726, 6.355], [5.5, 7.978, 9.949], [2.514, 9.02, 5.796], [9.442, 9.755, 8.481], [0.747, 1.543, 9.65], [4.476, 9.098, 7.699], [2.961, 8.803, 11.175], [7.927, 3.803, 6.733], [1.288, 7.214, 12.608], [8.487, 1.21, 6.93], [9.951, 3.97, 10.677], [2.066, 0.738, 10.179], [0.017, 8.71, 9.105], [10.376, 4.925, 11.864], [3.513, 2.834, 6.139], [0.972, 0.92, 13.942], [9.465, 1.511, 11.882], [0.571, 7.324, 5.695], [4.574, 1.642, 6.512], [4.758, 7.742, 8.533], [2.548, 10.381, 11.509], [8.854, 2.911, 11.294], [5.945, 0.896, 10.576], [5.046, 6.88, 12.365], [0.358, 5.767, 6.134], [0.674, 3.147, 9.971], [0.629, 8.805, 10.591], [5.62, 6.753, 7.596], [9.351, 6.058, 8.659], [1.702, 6.288, 10.267], [9.033, 4.833, 9.651], [4.083, 9.208, 6.118], [3.974, 5.193, 10.397], [4.709, 6.4, 13.91], [9.804, 0.37, 7.352], [9.584, 7.419, 9.417], [4.896, 7.964, 5.394], [0.142, 5.61, 7.754], [4.504, 1.344, 8.117], [5.903, 1.245, 13.445], [5.699, 5.171, 14.334], [0.369, 1.413, 8.057], [4.37, 0.25, 5.695], [4.015, 3.799, 11.231], [9.456, 5.36, 5.398], [3.256, 5.652, 13.945], [3.315, 7.041, 8.7], [1.748, 7.697, 11.146], [5.487, 0.463, 12.092], [8.207, 6.273, 7.545], [3.06, 4.377, 6.453], [7.349, 2.369, 7.142], [9.363, 4.589, 15.848], [9.302, 5.669, 24.54], [5.805, 8.476, 24.595], [7.649, 0.439, 20.497], [0.555, 9.627, 24.164], [9.304, 10.919, 24.541], [7.552, 4.376, 24.169], [5.912, 4.406, 20.029], [0.554, 8.157, 22.774], [0.552, 5.633, 22.582], [2.302, 5.669, 24.535], [0.131, 1.978, 12.952], [8.387, 3.505, 14.465], [2.304, 1.793, 23.065], [4.774, 3.329, 16.554], [7.556, 9.626, 24.168], [5.8, 3.226, 24.596], [5.803, 1.79, 23.071], [0.553, 4.377, 24.163], [7.551, 2.906, 22.782], [6.299, 0.819, 16.266], [2.304, 7.043, 23.065], [7.528, 5.678, 20.44], [4.062, 10.882, 22.583], [3.857, 8.997, 20.315], [2.304, 8.479, 24.591], [4.059, 5.633, 22.584], [4.054, 4.377, 24.166], [0.915, 6.625, 18.742], [2.235, 6.864, 20.951], [9.176, 2.878, 18.709], [7.554, 8.156, 22.779], [7.761, 3.441, 17.192], [4.381, 1.351, 18.581], [7.553, 5.63, 22.585], [2.493, 7.919, 19.141], [0.422, 10.901, 20.322], [1.488, 5.198, 13.084], [4.056, 8.157, 22.777], [9.301, 1.791, 23.068], [1.273, 9.458, 19.161], [9.205, 4.476, 19.907], [2.28, 4.341, 20.145], [5.744, 6.842, 21.003], [7.553, 10.881, 22.586], [4.163, 0.478, 20.395], [5.803, 5.667, 24.542], [9.294, 1.746, 20.924], [4.06, 6.339, 18.993], [0.204, 1.562, 18.727], [0.552, 10.882, 22.581], [6.007, 2.139, 17.629], [9.307, 8.478, 24.592], [5.439, 8.04, 19.314], [4.057, 9.627, 24.166], [0.551, 2.906, 22.774], [0.604, 5.591, 20.409], [2.344, 1.263, 20.824], [5.808, 1.459, 21.022], [9.325, 6.752, 20.917], [5.805, 7.04, 23.069], [4.054, 2.908, 22.776], [9.303, 7.042, 23.067], [5.804, 10.917, 24.544], [2.305, 10.92, 24.534], [4.061, 8.487, 17.817], [2.302, 3.229, 24.589], [7.158, 6.916, 18.872], [4.111, 5.172, 20.541], [2.677, 3.695, 12.172], [9.304, 3.228, 24.593], [9.227, 9.758, 20.173], [8.606, 6.324, 16.114], [5.275, 3.649, 12.18], [2.266, 2.875, 17.829], [4.873, 7.584, 14.963], [7.426, 4.944, 12.45], [4.186, 9.818, 15.671], [10.086, 0.839, 10.542], [9.395, 8.11, 18.199], [0.5, 4.918, 14.689], [6.018, 5.715, 16.777], [-0.115, 3.816, 17.377], [4.32, 3.074, 14.232], [6.326, 9.739, 19.58], [8.053, 1.358, 14.773], [8.452, 0.506, 12.567], [9.447, 8.605, 12.907], [7.612, 1.557, 18.834]]}, "run_times": ["melt and quench of 2 cells with the learned potential PET-MAD, 64 runs (161 atoms): 2,527 to 5,559 s each on 4 vCPUs (AMD EPYC, Intel Xeon).", "r²SCAN relaxation, 128 runs (161 atoms): 138 to 1,475 s each on 16 vCPUs (AMD EPYC, Intel Xeon).", "HSE06 single point, 4 runs (161 atoms): 414 to 770 s each on 16 vCPUs (AMD EPYC, Intel Xeon)."]}